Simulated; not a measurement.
{"material": "Re2C", "structure_type": "space group P6_3/mmc", "space_group": "P6_3/mmc (194)", "method": "Plane-wave PAW DFT, on a perfect, fully ordered crystal. r²SCAN, PBEsol and RPBE each relaxed it at 0 K within its space group, and searched its primitive cell for a lower electronic or magnetic state. Each keeps its own lattice. The main method is r²SCAN, whose lattice and moments any further method takes, with no such search. Spin–orbit coupling is left out unless it's named. The linearised Boltzmann equation was solved with harmonic phonons and their couplings from density-functional perturbation theory. It leaves out thermal expansion, anharmonicity, defects, and scattering by other electrons or by spins. A mean resistivity is that of the mean conductivity. A mean free path is the Fermi surface's ρλ over the resistivity, unless it's weighted by the current.", "lab_check": "This method missed its lab check. At room temperature the main method differed from the measured phonon-limited resistivities of 10 compounds by a factor of 1.6 on average (7 too low). Studies of one compound can differ by 70%. It differed from 16 less certain values, most of which include defects' resistance, by a factor of 1.9 on average (15 too low).", "conventional_cell_by_method": {"r²SCAN": {"a_A": 2.8464, "c_A": 9.8447}, "PBEsol": {"a_A": 2.8346, "c_A": 9.8245}, "RPBE": {"a_A": 2.8692, "c_A": 9.9275}}, "primitive_cell_in_r²SCAN": {"vectors_A": [[2.8464, 0.0, 0.0], [-1.4232, 2.4651, 0.0], [0.0, 0.0, 9.8447]], "fractional_sites": [["Re", 0.3333, 0.6667, 0.6083], ["Re", 0.6667, 0.3333, 0.1083], ["Re", 0.6667, 0.3333, 0.3917], ["Re", 0.3333, 0.6667, 0.8917], ["C", 0.3333, 0.6667, 0.25], ["C", 0.6667, 0.3333, 0.75]]}, "by_method": {"r²SCAN": {"resistivity_uohm_cm": {"295 K": {"along a": 11.0, "along c": 4.39, "mean": 7.33}, "373 K": {"along a": 14.9, "along c": 6.01, "mean": 9.98}, "673 K": {"along a": 29.2, "along c": 12.1, "mean": 19.8}}, "at_295_K": {"mean_free_path_nm": {"along a": 14.6, "along c": 15.4}, "current_weighted_mean_free_path_nm": {"along a": 14.9, "along c": 16.2}}, "on_the_0_K_Fermi_surface": {"electron_phonon_coupling": 0.26, "transport_coupling": {"along a": 0.294, "along c": 0.298}, "log_mean_phonon_meV": 30.8, "squared_plasma_energy_eV2": {"along a": 26.0, "along c": 63.2}}}, "PBEsol": {"resistivity_uohm_cm": {"295 K": {"along a": 10.3, "along c": 3.97, "mean": 6.73}, "373 K": {"along a": 13.9, "along c": 5.46, "mean": 9.17}, "673 K": {"along a": 27.3, "along c": 11.0, "mean": 18.3}}, "at_295_K": {"mean_free_path_nm": {"along a": 15.3, "along c": 16.6}, "current_weighted_mean_free_path_nm": {"along a": 15.7, "along c": 17.5}}, "on_the_0_K_Fermi_surface": {"electron_phonon_coupling": 0.241, "transport_coupling": {"along a": 0.272, "along c": 0.268}, "log_mean_phonon_meV": 31.0, "squared_plasma_energy_eV2": {"along a": 25.7, "along c": 62.3}}}, "RPBE": {"resistivity_uohm_cm": {"295 K": {"along a": 11.7, "along c": 4.65, "mean": 7.78}, "373 K": {"along a": 15.8, "along c": 6.35, "mean": 10.5}, "673 K": {"along a": 30.7, "along c": 12.7, "mean": 20.8}}, "at_295_K": {"mean_free_path_nm": {"along a": 13.8, "along c": 14.6}, "current_weighted_mean_free_path_nm": {"along a": 14.1, "along c": 15.4}}, "on_the_0_K_Fermi_surface": {"electron_phonon_coupling": 0.253, "transport_coupling": {"along a": 0.286, "along c": 0.287}, "log_mean_phonon_meV": 29.6, "squared_plasma_energy_eV2": {"along a": 24.1, "along c": 58.3}}}, "r²SCAN with spin–orbit coupling": {"resistivity_uohm_cm": {"295 K": {"along a": 11.3, "along c": 4.56, "mean": 7.56}, "373 K": {"along a": 15.2, "along c": 6.27, "mean": 10.3}, "673 K": {"along a": 29.8, "along c": 12.6, "mean": 20.5}}, "at_295_K": {"mean_free_path_nm": {"along a": 14.3, "along c": 15.1}, "current_weighted_mean_free_path_nm": {"along a": 14.6, "along c": 15.9}}, "on_the_0_K_Fermi_surface": {"electron_phonon_coupling": 0.257, "transport_coupling": {"along a": 0.291, "along c": 0.289}, "log_mean_phonon_meV": 30.9, "squared_plasma_energy_eV2": {"along a": 25.2, "along c": 59.0}}}}, "mean_resistivity_at_295_K": {"range_across_methods_as_percent_of_their_mean": 14.0, "over_copper's_in_the_same_functional": {"r²SCAN": 4.42, "PBEsol": 4.15, "RPBE": 4.17, "r²SCAN with spin–orbit coupling": 4.56}}, "convergence_in_r²SCAN_at_295_K": {"meshes": {"electrons": [24, 24, 6], "phonons": [6, 6, 2], "scattering": [24, 24, 8]}, "compared_with": "only a scattering mesh of half the divisions", "largest_change_of_the_resistivity_along_an_axis_percent": -0.1}, "run_times": ["r²SCAN relaxation of the crystal, with a search for lower electronic states, in the DFT code (6 atoms): 59 s on 32 vCPUs (AMD EPYC 9755).", "PBEsol relaxation of the crystal, with a search for lower electronic states, in the DFT code (6 atoms): 23 s on 32 vCPUs (AMD EPYC).", "RPBE relaxation of the crystal, with a search for lower electronic states, in the DFT code (6 atoms): 30 s on 32 vCPUs (AMD EPYC).", "r²SCAN phonons and phonon-limited resistivity, in the DFT code, 2 runs (6 atoms): 745 to 790 s each on 32 vCPUs (AMD EPYC, Intel Xeon).", "PBEsol phonons and phonon-limited resistivity, in the DFT code, 2 runs (6 atoms): 320 to 1,050 s each on 32 vCPUs (AMD EPYC, AMD EPYC 9755).", "RPBE phonons and phonon-limited resistivity, in the DFT code, 2 runs (6 atoms): 536 to 756 s each on 32 vCPUs (AMD EPYC).", "r²SCAN with spin–orbit coupling phonons and phonon-limited resistivity, in the DFT code, 2 runs (6 atoms): 3,175 to 7,243 s each on 32 vCPUs (AMD EPYC, Intel Xeon)."]}